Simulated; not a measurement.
{"formula": "RhSbTe", "space_group": "P2_1/c", "property": "Bader charges", "method": {"name": "r²SCAN, with Bader's analysis of the density", "program": "our DFT code", "known_error": "In our tests on over 100 crystals, our DFT code's and VASP's mean charges of an element differed by 0.01 e in the median, and by about 0.3 e at most, in perchlorates, where our DFT code's match a calculation with all the electrons."}, "notes": ["A Bader charge is not an oxidation state: in a salt it's usually smaller, and in an alloy it also counts how the atoms share the space.", "Our own script averages the atoms' charges, and gives any maximum of the density on a bond between two like atoms of a non-metal or metalloid to those atoms.", "Electrons between the atoms, as in an electride, count as an atom's unless the density has a maximum there.", "The values leave out spin–orbit coupling."], "values": {"mean_charges_e": {"Rh": -0.39, "Sb": 0.46, "Te": -0.06}, "mean_basin_volumes_Å3": {"Rh": 18.8, "Sb": 23.6, "Te": 27.1}}, "structure": {"cell": {"a": 6.696, "b": 6.451, "c": 6.672, "beta": 105.35}, "sites": [["Rh", "4e", 0.2468, 0.0043, 0.2507], ["Sb", "4e", 0.1358, 0.1333, 0.8625], ["Te", "4e", 0.3538, 0.6316, 0.1462]], "relaxed_in": "r²SCAN", "starting_structure": "a calculated one from the Alexandria database"}, "ground_state": {"method": "r²SCAN", "program": "our DFT code", "energy_above_hull_meV_per_atom": 0, "magnetic_order": "none"}, "run_times": {"this_property": ["Our DFT code, r²SCAN single point with Bader charges (12 atoms, 336 k-points): 25 s on 16 vCPUs (Intel Xeon)."]}}